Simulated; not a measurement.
{"material": "amorphous SiO₂/largely crystalline HfO₂ with an oxide layer of 75% P and 25% Nb", "family": "dipole layers between amorphous silica and largely crystalline hafnia", "design": {"dopant": "Nb", "codopant": "P", "share": 75}, "added_cations_1e14_per_cm2": {"Nb": 1.81, "P": 5.44}, "method": "Learned potentials made this structure. NEP89 quenched the two films, and PET-MAD relaxed them, and then, with every mass set to 25 u, melted the middle of the stack at 5000 K, held it at 3200 K for 4.5 ps, cooled it to 1400 K in 9 ps and then to 100 K, and relaxed it. r²SCAN at 500 eV (PAW, Γ point, dipole correction) then relaxed it for up to 12 steps, towards 0.12 eV/Å. Atoms tagged 0 stayed where the potentials put them, and those tagged 2 moved as one body. The undoped stacks' and crystalline oxides' values were calculated beforehand in the DFT code, with the same PAW files. A threshold shift is the vacuum step of a blank, which is the same stack with a layer of HfO₂, less this stack's. Each film's order is measured by the strongest Bragg peak of its outermost 12 cations, which is 1 in a perfect crystal. With only that many atoms, even a glass has a sizeable peak by chance. They are mostly atoms that are held during the melt, so either film can be less ordered nearer the layer. A cell counts only if a chain of bonds to oxygen joins the silica to the hafnia. By our own rule, a bond is within 1.25 times the sum of two covalent radii, or 3.1 Å for Ag, Cd, Hg, Tl, Pb, Bi and Po. This test wasn't applied to the blank's cells, or to those of the check against measurements. In trials with P alone, no chain of bonds joined the silica to the hafnia in 3 of 16 cells. The shift of such a cell is that of two separate faces with the oxide between them, and not of a bonded gate stack.", "check_against_measurements": "This method missed its check: for six elements, differences between mean shifts were 0.32 V off, where 0.25 was allowed and predicting no change gives 0.44. That supports a large change's direction, and not its size. The other quantities are unchecked. No measured shift was compared for Nb. No measured shift was compared for P.", "limits": "There is no silicon channel, gate metal or fixed charge, and the layer was put at the interface by hand. The potentials have no explicit long-range electrostatics. PET-MAD's energies favour large dipoles more than r²SCAN's do, so it probably exaggerates differences between layers. The slab's free faces can set its gap. The melt's height is fixed by an assumed volume for each oxide, which the added thickness mostly repeats.", "zero_of_the_shifts": "The blank only adds HfO₂ to HfO₂, which should shift nothing, yet its vacuum step lies 0.26 ± 0.05 V from that of the stack with no layer, for an unknown cause. So the zero of these shifts is unsure by about that much, and those from the blank were mostly more negative than the measured ones.", "threshold_shift_of_all_cells_V": {"mean": -0.595, "standard_error": 0.086, "cells": 114, "mean_from_the_stack_with_no_layer": -0.318}, "r2SCAN": {"vacuum_step_hafnia_less_silica_eV": -1.895, "slab_gap_eV": 3.043, "highest_filled_state_shares": {"O": 0.95, "Si": 0.0, "Hf": 0.01, "P": 0.04, "Nb": 0.0}, "lowest_empty_state_shares": {"O": 0.32, "Si": 0.0, "Hf": 0.04, "P": 0.01, "Nb": 0.63}, "threshold_shift_V": -0.033, "largest_force_left_eV_per_angstrom": 0.099, "dopants": {"Nb": {"effective_coordination_number": 3.96, "oxygen_bond_angstrom": 1.877, "share_of_its_oxygens_on_Si": 0.0, "share_of_its_oxygens_on_Hf": 0.5}, "P": {"effective_coordination_number": 3.8, "oxygen_bond_angstrom": 1.535, "share_of_its_oxygens_on_Si": 0.09, "share_of_its_oxygens_on_Hf": 0.55}}, "strongest_Bragg_peak_of_the_outermost": {"Hf": 1.0, "Si": 0.71}, "fewest_bonds_to_cut_to_part_the_films": 2, "Si_O_Si_bridges": 47, "oxygens_on_one_Si": 2, "O_O_bonds": 0}, "structure_from_the_learned_potentials": {"cell_angstrom": [10.5, 10.5, 30.0], "elements": "O O O O Si O O Si Si Si O O Si O O O O Si Si O O O O O Si Si O Si O O O O O Si Si Si O Si Si Si Si O O O O O O Si O O O O O O O O O O Si Si Si O O Si O O Si O O O Si O O O O O Hf O O Hf O O O O Hf O O O O O O O Hf O Hf O Hf O O Hf O O Hf Hf Hf Hf O Hf Hf O O Hf O O Hf O O O O O O Hf Hf O Hf O O O O O Hf Hf Hf O O Hf O Hf O O Hf O O O P O P O O O Nb O O O O O O O O O Nb O O O P O O O O P P P", "tags": "1011010000011000100100010110010101111111100011011001010111101110100100012111122221221221111122111222111211122112121221212111211212122222122112221111111111111111111111111111", "positions_angstrom": [[6.354, 9.244, 11.73], [8.428, 9.501, 7.298], [1.195, 2.48, 9.55], [2.617, 7.047, 9.773], [6.46, 1.243, 5.822], [7.176, 6.496, 11.374], [7.334, 5.438, 5.539], [0.918, 10.482, 6.336], [5.293, 10.36, 8.067], [8.407, 6.592, 5.997], [3.147, 2.494, 5.905], [9.209, 5.069, 12.352], [6.622, 7.915, 10.808], [2.041, 4.934, 5.875], [6.105, 4.55, 7.789], [6.341, 0.931, 7.414], [5.189, 10.433, 9.653], [0.314, 2.493, 8.149], [7.405, 8.448, 7.994], [1.887, 9.917, 9.95], [0.814, 1.424, 7.059], [8.409, 8.034, 5.167], [5.873, 8.886, 7.605], [4.519, 5.159, 10.034], [0.693, 5.272, 6.743], [5.3, 10.41, 11.277], [5.666, 1.408, 11.806], [3.574, 0.929, 5.95], [9.287, 2.164, 8.542], [5.37, 2.806, 9.602], [3.861, 0.274, 7.426], [3.833, 10.067, 11.837], [2.281, 0.068, 5.438], [0.562, 9.465, 9.131], [2.282, 7.362, 12.878], [0.293, 5.143, 11.996], [2.935, 7.667, 14.389], [1.079, 6.676, 9.473], [9.06, 1.284, 9.879], [7.606, 5.127, 12.132], [2.26, 10.11, 11.518], [7.872, 6.982, 7.489], [10.147, 10.115, 5.388], [5.003, 0.852, 5.152], [1.606, 2.028, 16.841], [0.154, 7.981, 9.595], [0.218, 3.897, 7.408], [6.425, 2.412, 10.779], [1.675, 1.093, 11.871], [9.927, 5.966, 5.972], [1.153, 6.205, 7.971], [5.151, 7.618, 10.184], [7.592, 0.254, 5.162], [1.719, 8.797, 12.353], [3.555, 4.084, 7.916], [7.498, 1.357, 10.154], [3.551, 6.717, 12.082], [7.097, 3.774, 11.36], [0.846, 2.31, 11.17], [6.264, 4.364, 6.157], [3.965, 6.596, 10.511], [9.803, 10.379, 9.582], [0.442, 5.564, 10.432], [4.898, 4.13, 8.829], [9.766, 1.934, 11.189], [6.743, 2.852, 5.707], [3.355, 4.049, 6.29], [1.08, 6.276, 12.878], [0.94, 9.397, 7.54], [4.732, 4.597, 5.602], [8.635, 9.6, 5.689], [7.567, 8.42, 9.596], [4.558, 9.511, 23.033], [8.351, 3.59, 16.928], [0.389, 2.641, 20.349], [8.458, 4.232, 21.207], [9.893, 4.342, 19.68], [7.327, 0.765, 24.792], [2.03, 9.509, 22.826], [0.787, 2.511, 24.415], [7.327, 7.767, 24.804], [8.736, 9.715, 19.311], [7.327, 4.26, 24.798], [4.884, 4.265, 24.841], [5.047, 7.821, 18.458], [4.884, 7.759, 24.843], [4.563, 2.513, 23.028], [8.527, 7.702, 21.115], [6.128, 0.716, 20.497], [0.28, 5.917, 20.457], [3.655, 3.018, 19.134], [6.014, 7.652, 20.409], [6.032, 2.512, 24.421], [9.806, 9.511, 23.035], [7.72, 5.623, 17.006], [3.915, 9.222, 19.108], [7.011, 2.439, 20.79], [4.885, 0.764, 24.843], [7.278, 6.02, 22.843], [6.031, 9.511, 24.424], [3.754, 5.905, 19.173], [3.337, 7.775, 21.291], [10.025, 0.804, 19.783], [0.782, 6.012, 24.417], [2.398, 2.453, 20.616], [2.527, 9.456, 20.463], [0.419, 9.725, 20.576], [3.444, 7.761, 23.312], [6.027, 6.012, 24.424], [2.926, 4.291, 21.217], [9.542, 7.756, 17.931], [8.691, 7.763, 23.326], [3.611, 4.436, 16.863], [7.277, 9.513, 22.839], [7.057, 5.871, 20.572], [4.561, 6.014, 23.024], [10.14, 4.265, 24.846], [1.574, 7.796, 19.555], [2.08, 7.765, 24.79], [7.733, 1.101, 17.172], [9.807, 6.015, 23.031], [2.337, 6.18, 20.645], [7.062, 9.455, 20.49], [3.223, 0.763, 21.215], [3.447, 4.263, 23.309], [7.093, 7.513, 16.268], [8.597, 0.938, 21.224], [2.034, 2.514, 22.826], [5.94, 4.191, 20.488], [2.081, 4.258, 24.784], [8.321, 9.568, 17.151], [3.449, 0.762, 23.31], [8.695, 4.264, 23.324], [10.14, 0.763, 24.844], [9.81, 2.515, 23.032], [0.786, 9.509, 24.416], [10.284, 0.483, 17.697], [8.698, 0.763, 23.321], [2.08, 0.76, 24.78], [6.106, 5.884, 18.392], [10.106, 7.953, 19.842], [2.031, 6.018, 22.831], [10.138, 7.76, 24.848], [7.283, 2.517, 22.837], [4.266, 7.336, 15.079], [2.035, 10.015, 16.856], [7.652, 2.498, 17.717], [4.21, 7.374, 16.579], [8.422, 5.579, 19.008], [1.166, 6.969, 16.581], [4.655, 4.371, 18.402], [4.645, 5.951, 14.48], [6.236, 4.788, 15.933], [9.762, 8.681, 15.826], [7.677, 7.758, 13.761], [0.558, 4.392, 18.062], [4.94, 3.47, 14.142], [5.342, 8.36, 14.596], [1.009, 3.675, 12.031], [7.257, 9.745, 15.399], [1.705, 3.96, 16.628], [8.448, 2.478, 19.131], [6.847, 5.104, 13.588], [1.086, 4.271, 15.08], [5.659, 4.675, 14.51], [1.733, 0.841, 19.063], [6.632, 9.06, 18.341], [6.233, 2.923, 18.137], [9.371, 6.162, 16.055], [1.37, 0.634, 17.501], [6.971, 8.322, 14.9], [10.258, 7.372, 16.479]]}, "structure_after_r2SCAN": {"cell_angstrom": [10.5, 10.5, 30.0], "elements": "O O O O Si O O Si Si Si O O Si O O O O Si Si O O O O O Si Si O Si O O O O O Si Si Si O Si Si Si Si O O O O O O Si O O O O O O O O O O Si Si Si O O Si O O Si O O O Si O O O O O Hf O O Hf O O O O Hf O O O O O O O Hf O Hf O Hf O O Hf O O Hf Hf Hf Hf O Hf Hf O O Hf O O Hf O O O O O O Hf Hf O Hf O O O O O Hf Hf Hf O O Hf O Hf O O Hf O O O P O P O O O Nb O O O O O O O O O Nb O O O P O O O O P P P", "tags": "1011010000011000100100010110010101111111100011011001010111101110100100012111122221221221111122111222111211122112121221212111211212122222122112221111111111111111111111111111", "positions_angstrom": [[6.346, 9.212, 11.738], [8.428, 9.501, 7.298], [1.192, 2.462, 9.553], [2.594, 7.028, 9.806], [6.46, 1.243, 5.822], [7.154, 6.465, 11.352], [7.334, 5.438, 5.539], [0.918, 10.482, 6.336], [5.293, 10.36, 8.067], [8.407, 6.592, 5.997], [3.147, 2.494, 5.905], [9.196, 5.04, 12.35], [6.611, 7.896, 10.797], [2.041, 4.934, 5.875], [6.105, 4.55, 7.789], [6.341, 0.931, 7.414], [5.19, 10.417, 9.654], [0.314, 2.493, 8.149], [7.405, 8.448, 7.994], [1.876, 9.871, 9.966], [0.814, 1.424, 7.059], [8.409, 8.034, 5.167], [5.873, 8.886, 7.605], [4.518, 5.146, 10.038], [0.693, 5.272, 6.743], [5.299, 10.384, 11.273], [5.673, 1.379, 11.796], [3.574, 0.929, 5.95], [9.287, 2.164, 8.542], [5.358, 2.794, 9.595], [3.861, 0.274, 7.426], [3.832, 10.035, 11.83], [2.281, 0.068, 5.438], [0.554, 9.444, 9.128], [2.292, 7.297, 12.877], [0.28, 5.105, 11.982], [2.972, 7.514, 14.393], [1.061, 6.658, 9.476], [9.055, 1.264, 9.863], [7.594, 5.1, 12.105], [2.256, 10.07, 11.53], [7.872, 6.982, 7.489], [10.147, 10.115, 5.388], [5.003, 0.852, 5.152], [1.708, 1.621, 16.707], [0.133, 7.962, 9.588], [0.218, 3.897, 7.408], [6.418, 2.383, 10.759], [1.665, 1.053, 11.879], [9.927, 5.966, 5.972], [1.153, 6.205, 7.971], [5.135, 7.611, 10.176], [7.592, 0.254, 5.162], [1.745, 8.747, 12.381], [3.555, 4.084, 7.916], [7.493, 1.334, 10.132], [3.57, 6.666, 12.087], [7.101, 3.743, 11.338], [0.84, 2.271, 11.169], [6.264, 4.364, 6.157], [3.96, 6.58, 10.507], [9.796, 10.362, 9.56], [0.42, 5.538, 10.425], [4.898, 4.13, 8.829], [9.761, 1.895, 11.181], [6.743, 2.852, 5.707], [3.355, 4.049, 6.29], [1.082, 6.217, 12.88], [0.94, 9.397, 7.54], [4.732, 4.597, 5.602], [8.635, 9.6, 5.689], [7.562, 8.413, 9.597], [4.683, 9.191, 22.985], [8.489, 3.299, 16.866], [0.518, 2.336, 20.3], [8.604, 3.92, 21.149], [10.026, 4.036, 19.598], [7.452, 0.445, 24.745], [2.154, 9.189, 22.779], [0.912, 2.191, 24.367], [7.452, 7.447, 24.756], [8.86, 9.429, 19.279], [7.451, 3.94, 24.751], [5.008, 3.945, 24.793], [5.208, 7.525, 18.383], [5.008, 7.439, 24.796], [4.687, 2.193, 22.98], [8.668, 7.396, 21.065], [6.282, 0.404, 20.45], [0.404, 5.601, 20.39], [3.773, 2.704, 19.078], [6.16, 7.326, 20.356], [6.157, 2.192, 24.374], [9.93, 9.191, 22.988], [7.802, 5.306, 16.908], [4.087, 8.906, 19.087], [7.156, 2.127, 20.742], [5.01, 0.444, 24.796], [7.403, 5.7, 22.796], [6.155, 9.191, 24.377], [3.878, 5.571, 19.133], [3.456, 7.445, 21.243], [10.166, 0.493, 19.742], [0.906, 5.692, 24.37], [2.524, 2.138, 20.563], [2.666, 9.126, 20.4], [0.553, 9.412, 20.526], [3.569, 7.442, 23.265], [6.151, 5.692, 24.377], [3.055, 3.97, 21.174], [9.647, 7.508, 17.874], [8.816, 7.443, 23.278], [3.732, 4.112, 16.812], [7.401, 9.193, 22.792], [7.199, 5.555, 20.512], [4.686, 5.694, 22.977], [10.264, 3.945, 24.798], [1.706, 7.478, 19.496], [2.205, 7.445, 24.743], [7.867, 0.828, 17.115], [9.932, 5.695, 22.984], [2.46, 5.857, 20.595], [7.202, 9.132, 20.449], [3.331, 0.445, 21.165], [3.572, 3.943, 23.262], [7.083, 7.11, 16.158], [8.742, 0.634, 21.183], [2.158, 2.194, 22.779], [6.084, 3.878, 20.439], [2.205, 3.939, 24.736], [8.458, 9.333, 17.116], [3.574, 0.442, 23.262], [8.82, 3.944, 23.276], [10.265, 0.443, 24.796], [9.934, 2.195, 22.984], [0.91, 9.189, 24.369], [10.404, 0.138, 17.654], [8.822, 0.443, 23.274], [2.205, 0.44, 24.733], [6.226, 5.572, 18.331], [10.24, 7.647, 19.778], [2.156, 5.698, 22.783], [10.263, 7.44, 24.8], [7.407, 2.198, 22.79], [4.29, 7.099, 15.048], [2.149, 9.614, 16.851], [7.79, 2.22, 17.666], [4.274, 7.179, 16.549], [8.557, 5.275, 18.929], [1.248, 6.789, 16.489], [4.778, 4.059, 18.345], [4.574, 5.661, 14.535], [6.302, 4.446, 15.852], [9.79, 8.425, 15.757], [7.805, 7.617, 13.719], [0.767, 4.053, 18.022], [5.001, 3.258, 13.98], [5.411, 8.028, 14.49], [0.993, 3.639, 12.029], [7.24, 9.424, 15.48], [1.859, 3.553, 16.572], [8.591, 2.176, 19.072], [6.804, 5.056, 13.554], [1.19, 3.99, 15.082], [5.671, 4.457, 14.441], [1.858, 0.533, 18.991], [6.786, 8.743, 18.295], [6.374, 2.638, 18.088], [9.457, 5.903, 16.012], [1.492, 0.266, 17.44], [7.021, 8.034, 14.867], [10.331, 7.131, 16.41]]}, "notes_on_the_results": {"note": "This is one small cell. Its step scatters from cell to cell by 0.6 to 1.2 V, depending on the layer, so only the mean of many is a prediction. A state's shares are as the DFT code divides it among the atoms, and another division would give other shares. In 30 of the 114 cells in the mean, cutting 3 bonds or fewer would part the two films. The other 84 have a mean shift of −0.62 ± 0.10 V."}, "run_times": ["melt and quench of 2 cells with the learned potential PET-MAD, 64 runs (172 atoms): 2,128 to 6,033 s each on 4 vCPUs (AMD EPYC, Intel Xeon).", "r²SCAN relaxation, 127 runs (172 atoms): 105 to 955 s each on 16 vCPUs (AMD EPYC, Intel Xeon).", "HSE06 single point, 3 runs (172 atoms): 422 to 523 s each on 16 vCPUs (AMD EPYC, Intel Xeon)."]}